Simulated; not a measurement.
{"formula": "Hf4CoSi", "space_group": "P4/mcc", "property": "altermagnetism and spin splitting", "method": {"name": "r²SCAN", "program": "dft", "known_error": "Its classing of a given order agreed with a second analysis for all 137 antiferromagnets in our tests, so it is as sure as the calculated order and structure."}, "notes": ["The values leave out spin–orbit coupling.", "The remaining notes are on the crystal's structure and ground state.", "r²SCAN puts the magnetic metals Cr, Fe and Co too low in energy beside many of their compounds, so one that has been made can seem unstable, most of all where that element is among its competing phases."], "caution": "The crystal's structure or ground state is in some doubt; see the notes after the results.", "values": {"is_altermagnet": false, "largest_spin_moment_within_a_sphere_μB": 0.25}, "structure": {"cell": {"a": 6.431, "c": 5.29}, "sites": [["Hf", "8m", 0.1547, 0.328, 0], ["Co", "2a", 0, 0, 0.25], ["Si", "2c", 0.5, 0.5, 0.25]], "relaxed_in": "r²SCAN", "starting_structure": "a calculated one from the Alexandria database"}, "ground_state": {"method": "r²SCAN", "program": "dft", "energy_above_hull_meV_per_atom": 83, "magnetic_order": "antiferromagnetic", "kind_of_order_is_decided_in_this_method": false}, "notes_on_the_results": {"notes": ["In the calculated order, spins are parallel out to 5.29 Å, and opposed in all of the Co–Co pairs at 6.43 Å and in all at 6.95 Å. The real crystal's pattern can be another.", "It isn't an altermagnet, since a translation takes one spin's atoms to the other's, which makes the two spins' bands the same at every k-point. None of the orders that were searched is one.", "The remaining notes are on the crystal's structure and ground state.", "The magnetic order is undecided, since the lowest states are too close to rank with confidence. DFT often gives a metal weak moments that the real one lacks, so this one's may not be real."]}}